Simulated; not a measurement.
{"formula": "Tl2TiBr2F4", "space_group": "I4/mmm", "property": "relaxed structure and formation energy", "method": {"name": "r²SCAN", "program": "our DFT code", "known_error": "On oxides and halides in our tests, it missed measured formation enthalpies by 0.07 eV per atom and volumes by 1% on average. Its competing phases and elements may have used any of our builds. Put on one zero, their energies agreed within 0.13 meV per atom in nine of ten, but about one magnetic run in fifty ended in another state."}, "notes": ["A learned potential took the relaxation's first steps, and DFT finished it. No distortion of lower symmetry was looked for, except any that an order of spins or orbitals brings, so the crystal may be unstable against one.", "The values with spin–orbit coupling rest on a further run, with no atom moved. All the others leave it out. In our tests on six compounds, our DFT code and VASP differed by 0.01 eV per atom on average in the coupling's effect on the formation energy.", "The hull is built from a list of measured and predicted phases of these elements, in the same method. Most of those were relaxed by a learned potential and then loosely by DFT, which in a few left the potential's cell as it was.", "In our tests the cohesive energies of 22 transition metals missed by 0.4 eV per atom on average, and a compound carries its elements' errors in proportion.", "Without spin–orbit coupling, which lowers free atoms of Tl, Pb, Bi and Po, the cohesive energy is too high.", "Our list of phases has no other structure of this formula, so none was compared.", "The gap of a halide in r²SCAN is typically 25 to 35% too narrow, by our tests."], "structure": {"cell": {"a": 6.704, "c": 8.919}, "sites": [["Tl", "4d", 0, 0.5, 0.25], ["Ti", "2a", 0, 0, 0], ["Br", "4e", 0, 0, 0.2881], ["F", "8h", 0.1949, 0.1949, 0]], "relaxed_in": "r²SCAN", "before_relaxation": {"source": "a calculated one from the Alexandria database", "space_group": "I4/mmm", "cell": {"a": 6.806, "c": 9.34}, "sites": [["Tl", "4d", 0, 0.5, 0.25], ["Ti", "2a", 0, 0, 0], ["Br", "4e", 0, 0, 0.2782], ["F", "8h", 0.194, 0.194, 0]]}}, "values": {"formation_energy_eV_per_atom": -2.394, "energy_above_hull_meV_per_atom": 59, "cohesive_energy_eV_per_atom": 4.06, "band_gap_eV": 2.4, "gap_is_direct": false, "least_direct_gap_eV": 2.48, "density_g_per_cm3": 5.74, "volume_Å3_per_atom": 22.27, "magnetic_order": "none", "formation_energy_with_spin_orbit_eV_per_atom": -2.351, "band_gap_with_spin_orbit_eV": 2.38, "least_direct_gap_with_spin_orbit_eV": 2.47, "dimensions_of_bonding": 3, "is_polar": false, "nearest_neighbours_Å": {"Ti–F": 1.85, "Ti–Br": 2.57, "Tl–F": 3.3}, "neighbours": {"Tl": "8 F at 3.30 Å and 4 Br at 3.37 Å", "Ti": "4 F at 1.85 Å and 2 Br at 2.57 Å [TiF₄Br₂ octahedron]", "Br": "1 Ti at 2.57 Å and 4 Tl at 3.37 Å", "F": "1 Ti at 1.85 Å and 4 Tl at 3.30 Å"}, "lowest_mixture_of_other_formulas": [{"formula": "TlTi2F9", "space_group": "C2/c", "share_of_atoms": 0.593, "formation_energy_eV_per_atom": -3.422, "structure_is_from": "our own calculations"}, {"formula": "TlBr", "space_group": "Cmcm", "share_of_atoms": 0.296, "formation_energy_eV_per_atom": -0.975, "structure_is_from": "the Materials Project"}, {"formula": "Tl2TiBr6", "space_group": "P2_1/c", "share_of_atoms": 0.111, "formation_energy_eV_per_atom": -1.231, "structure_is_from": "Alexandria"}], "energy_above_that_mixture_meV_per_atom": 59}, "notes_on_the_results": {"notes": ["Through its 4 Br and 8 F, Tl shares faces with 6 Tl and 4 Ti, and corners with 12 Tl. Through its 2 Br and 4 F, Ti shares faces with 8 Tl.", "The formation energy is relative to hcp Tl, ω-Ti (lower in r²SCAN than its usual form), solid Br₂ and F₂ molecules.", "No moments survive from a start with parallel spins.", "The band gap is indirect, from the zone-boundary point k = (0.5, 0.5, 0) to Γ. The least direct gap lies at the zone-boundary point k = (0.5, 0.5, 0). Here k is in the reciprocal axes of the conventional cell."]}, "run_times": {"relaxation_and_ground_state": ["The learned potential PET-MAD, first guess at the structure, which DFT may not use (9 atoms): 14 s on 4 vCPUs (AMD EPYC).", "Our DFT code, r²SCAN single point, 2 runs (9 atoms): 4 s (3×3×3 k-mesh) and 11 s (75 k-points, spin-polarised) on 4 vCPUs (Intel Xeon).", "Our DFT code, r²SCAN relaxation, 2 runs (9 atoms): 10 s (75 k-points, 5 steps) and 11 s (192 k-points, 2 steps) on 4 vCPUs (Intel Xeon).", "Our DFT code, r²SCAN single point with band energies, 3 runs (9 atoms, 75 k-points): from 8 s (bands at 15 k-points) to 10 s (bands at 59 k-points) on 4 vCPUs (Intel Xeon), summing to 27 s.", "Our DFT code, r²SCAN+SOC single point with band energies (9 atoms, 3×3×3 k-mesh, bands at 10 k-points): 10 s on 4 vCPUs (Intel Xeon).", "Together these used 5.8 vCPU-minutes."]}}